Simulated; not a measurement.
{"formula": "Pd8SnGe2", "space_group": "C2/m", "property": "Mössbauer parameters", "of": {"nucleus": "119Sn"}, "method": {"name": "r²SCAN", "program": "dft", "known_error": "In our tests its isomer shifts missed 27 measured ones by 0.12 mm/s on average, and its splittings were typically a quarter off, and too large for tin(II)."}, "notes": ["The parameters are for atoms at rest. Velocities are for the γ ray of 23.87 keV. The splitting has the sign of eQVzz, for the excited level's tabulated quadrupole moment Q of −132 mb (Stone, IAEA, INDC(NDS)-0833, 2021).", "The isomer shift is against CaSnO₃ or SnO₂, from the density at the nucleus by a straight line that is fitted to the measured shifts of 27 sites. How well it ranks similar crystals hasn't been tested.", "Spin–orbit coupling is left out, which can move the gradients at and beside Sn. In our tests it moved some heavy elements' by next to nothing, and Bi's in Bi₂Se₃ by over half."], "structure": {"cell": {"a": 14.549, "b": 4.029, "c": 6.294, "beta": 111.43}, "sites": [["Pd", "4i", 0.0958, 0, 0.4715], ["Pd", "4i", 0.1758, 0, 0.9478], ["Pd", "4i", 0.3141, 0, 0.7158], ["Pd", "4i", 0.4672, 0, 0.2466], ["Sn", "2a", 0, 0, 0], ["Ge", "4i", 0.3106, 0, 0.319]], "relaxed_in": "r²SCAN", "starting_structure": "a calculated one from the Alexandria database"}, "values": {"sites": {"Sn": {"isomer_shift_mm_per_s": 1.59, "quadrupole_splitting_mm_per_s": 0.9, "Vzz_1e21_V_per_m2": -10.6, "asymmetry": 0.43, "Vzz_axis": "at 49° to its shortest bond (to Pd)"}}}, "ground_state": {"method": "r²SCAN", "program": "dft", "energy_above_hull_meV_per_atom": 34, "magnetic_order": "none"}, "notes_on_the_results": {"notes": ["By Löwdin's projections, Sn's valence shell holds 1.36 s and 2.68 p electrons, of which the p orbital along the axis of Vzz holds 0.96 electrons, and the two across it 0.86 each on average. These counts move charge from anions to cations, so they compare only between sites with like neighbours, and to about 0.03 electron. In our tests an imbalance of under 0.2 electron followed the gradient poorly. In a few test crystals an s electron was worth about +3.6 mm/s of shift, and a p electron −0.4."]}, "run_times": {"this_property": ["r²SCAN single point with electric field gradients, 2 runs (11 atoms): 13 s (512 k-points) and 42 s (1,250 k-points) on 16 vCPUs.", "r²SCAN single point (11 atoms, 512 k-points): 25 s on 16 vCPUs (AMD EPYC).", "Together these used 21 vCPU-minutes."]}}